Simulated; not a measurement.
{"series": "dissociative adsorption, as the crystal changes (reaction: Al(CH₃)₃(g) → Al(CH₃)₂* + CH₃*; face: (000-1)-2×2 with metal adatoms; cover of the other sites: none; site: an adatom and the nearest rest atom)", "what_changes": "the crystal", "about": "These values are gathered from the members' own records, and the series may have further members that aren't given here. A pair of members is compared in the methods that have both. The methods disagree on it if two put it in opposite orders, each by more than any stated margin, and it's otherwise too close to tell if one is within that margin. Signs are counted likewise. A percentage is null where the mean size is within the margin. Agreement between methods doesn't show that they're right.", "quantities": [{"quantity": "the barrier from the lowest earlier minimum on the surface to the saddle, in eV", "methods_and_checks": ["Plane-wave PAW DFT on slabs in the DFT code, with no zero-point terms. A learned potential proposed the structures, r²SCAN+rVV10 converged them, and any other method is a single point on those. This sort of step missed our check against measurements. Against 3 measured activation energies of hydrides' and HCl's sticking on Si(001) and Ge(001), with zero-point terms added and the lowest of our mechanisms for each, r²SCAN+rVV10 was off by 0.33 eV on average (98% of their mean size), and too low in each. On the same structures the error was 0.26 eV (77%) in HSE06-D3(BJ), 0.21 eV (62%) in rev-vdW-DF2, 0.19 eV (57%) in RPBE. An apparent activation energy of sticking is only a rough measure of the saddle's energy from the gas. RPBE has no dispersion term, so can put a state that dispersion binds, as it does a large adsorbed molecule, far too high. The methods' agreement is therefore also counted without it."], "members": [{"member": "AlN, at an adatom and the nearest rest atom (bare Al and bare N)", "note": "Its own record lists a doubt.", "r²SCAN+rVV10": 0.07, "HSE06-D3(BJ)": 0.06, "rev-vdW-DF2": 0.08, "RPBE": 0.1, "ωB97M-V": 0.07}, {"member": "GaN, at an adatom and the nearest rest atom (bare Ga and bare N)", "note": "Its own record lists a doubt.", "r²SCAN+rVV10": 0.01, "HSE06-D3(BJ)": 0.01, "rev-vdW-DF2": 0.02, "RPBE": 0.03, "ωB97M-V": 0.01}, {"member": "InN, at an adatom and the nearest rest atom (bare In and bare N)", "r²SCAN+rVV10": 0.02, "HSE06-D3(BJ)": 0.01, "rev-vdW-DF2": 0.02, "RPBE": 0.03}], "agreement": {"margin": 0.03, "all methods but RPBE": {"on_each_member's_sign": {"agree": 1, "disagree": 0, "too_close_to_tell": 2}, "on_each_pair's_order": {"agree": 2, "disagree": 0, "too_close_to_tell": 1}}, "all methods": {"on_each_member's_sign": {"agree": 1, "disagree": 0, "too_close_to_tell": 2}, "on_each_pair's_order": {"agree": 2, "disagree": 0, "too_close_to_tell": 1}}, "HSE06-D3(BJ) against r²SCAN+rVV10": {"on_each_member's_sign": {"agree": 1, "disagree": 0, "too_close_to_tell": 2}, "on_each_pair's_order": {"agree": 2, "disagree": 0, "too_close_to_tell": 1}, "mean_difference": -0.00667, "mean_absolute_difference_as_percent_of_the_mean_size": 20.0, "mean_absolute_difference_in_changes_between_members_as_percent_of_their_mean_size": 16.7}, "rev-vdW-DF2 against r²SCAN+rVV10": {"on_each_member's_sign": {"agree": 1, "disagree": 0, "too_close_to_tell": 2}, "on_each_pair's_order": {"agree": 2, "disagree": 0, "too_close_to_tell": 1}, "mean_difference": 0.00667, "mean_absolute_difference_as_percent_of_the_mean_size": 20.0, "mean_absolute_difference_in_changes_between_members_as_percent_of_their_mean_size": 16.7}, "ωB97M-V against r²SCAN+rVV10": {"on_each_member's_sign": {"agree": 1, "disagree": 0, "too_close_to_tell": 1}, "on_each_pair's_order": {"agree": 1, "disagree": 0}, "mean_difference": 0.0, "mean_absolute_difference_as_percent_of_the_mean_size": 0.0, "mean_absolute_difference_in_changes_between_members_as_percent_of_their_mean_size": 0.0}, "RPBE against r²SCAN+rVV10": {"on_each_member's_sign": {"agree": 1, "disagree": 0, "too_close_to_tell": 2}, "on_each_pair's_order": {"agree": 2, "disagree": 0, "too_close_to_tell": 1}, "mean_difference": 0.02, "mean_absolute_difference_as_percent_of_the_mean_size": 60.0, "mean_absolute_difference_in_changes_between_members_as_percent_of_their_mean_size": 33.3}}}, {"quantity": "the largest rise on the whole way from the reactants to the products, any desorption included, in eV", "methods_and_checks": ["Plane-wave PAW DFT on slabs in the DFT code, with no zero-point terms. A learned potential proposed the structures, r²SCAN+rVV10 converged them, and any other method is a single point on those. This sort of step missed our check against measurements. Against 3 measured activation energies of hydrides' and HCl's sticking on Si(001) and Ge(001), with zero-point terms added and the lowest of our mechanisms for each, r²SCAN+rVV10 was off by 0.33 eV on average (98% of their mean size), and too low in each. On the same structures the error was 0.26 eV (77%) in HSE06-D3(BJ), 0.21 eV (62%) in rev-vdW-DF2, 0.19 eV (57%) in RPBE. An apparent activation energy of sticking is only a rough measure of the saddle's energy from the gas. RPBE has no dispersion term, so can put a state that dispersion binds, as it does a large adsorbed molecule, far too high. The methods' agreement is therefore also counted without it."], "members": [{"member": "AlN, at an adatom and the nearest rest atom (bare Al and bare N)", "note": "Its own record lists a doubt.", "r²SCAN+rVV10": 0.07, "HSE06-D3(BJ)": 0.06, "rev-vdW-DF2": 0.08, "RPBE": 0.1, "ωB97M-V": 0.07}, {"member": "GaN, at an adatom and the nearest rest atom (bare Ga and bare N)", "note": "Its own record lists a doubt.", "r²SCAN+rVV10": 0.01, "HSE06-D3(BJ)": 0.01, "rev-vdW-DF2": 0.02, "RPBE": 0.03, "ωB97M-V": 0.01}, {"member": "InN, at an adatom and the nearest rest atom (bare In and bare N)", "r²SCAN+rVV10": 0.02, "HSE06-D3(BJ)": 0.01, "rev-vdW-DF2": 0.02, "RPBE": 0.03}], "agreement": {"margin": 0.03, "all methods but RPBE": {"on_each_member's_sign": {"agree": 1, "disagree": 0, "too_close_to_tell": 2}, "on_each_pair's_order": {"agree": 2, "disagree": 0, "too_close_to_tell": 1}}, "all methods": {"on_each_member's_sign": {"agree": 1, "disagree": 0, "too_close_to_tell": 2}, "on_each_pair's_order": {"agree": 2, "disagree": 0, "too_close_to_tell": 1}}, "HSE06-D3(BJ) against r²SCAN+rVV10": {"on_each_member's_sign": {"agree": 1, "disagree": 0, "too_close_to_tell": 2}, "on_each_pair's_order": {"agree": 2, "disagree": 0, "too_close_to_tell": 1}, "mean_difference": -0.00667, "mean_absolute_difference_as_percent_of_the_mean_size": 20.0, "mean_absolute_difference_in_changes_between_members_as_percent_of_their_mean_size": 16.7}, "rev-vdW-DF2 against r²SCAN+rVV10": {"on_each_member's_sign": {"agree": 1, "disagree": 0, "too_close_to_tell": 2}, "on_each_pair's_order": {"agree": 2, "disagree": 0, "too_close_to_tell": 1}, "mean_difference": 0.00667, "mean_absolute_difference_as_percent_of_the_mean_size": 20.0, "mean_absolute_difference_in_changes_between_members_as_percent_of_their_mean_size": 16.7}, "ωB97M-V against r²SCAN+rVV10": {"on_each_member's_sign": {"agree": 1, "disagree": 0, "too_close_to_tell": 1}, "on_each_pair's_order": {"agree": 1, "disagree": 0}, "mean_difference": 0.0, "mean_absolute_difference_as_percent_of_the_mean_size": 0.0, "mean_absolute_difference_in_changes_between_members_as_percent_of_their_mean_size": 0.0}, "RPBE against r²SCAN+rVV10": {"on_each_member's_sign": {"agree": 1, "disagree": 0, "too_close_to_tell": 2}, "on_each_pair's_order": {"agree": 2, "disagree": 0, "too_close_to_tell": 1}, "mean_difference": 0.02, "mean_absolute_difference_as_percent_of_the_mean_size": 60.0, "mean_absolute_difference_in_changes_between_members_as_percent_of_their_mean_size": 33.3}}}, {"quantity": "the saddle's energy from the gas, in eV", "methods_and_checks": ["Plane-wave PAW DFT on slabs in the DFT code, with no zero-point terms. A learned potential proposed the structures, r²SCAN+rVV10 converged them, and any other method is a single point on those. This sort of step missed our check against measurements. Against 3 measured activation energies of hydrides' and HCl's sticking on Si(001) and Ge(001), with zero-point terms added and the lowest of our mechanisms for each, r²SCAN+rVV10 was off by 0.33 eV on average (98% of their mean size), and too low in each. On the same structures the error was 0.26 eV (77%) in HSE06-D3(BJ), 0.21 eV (62%) in rev-vdW-DF2, 0.19 eV (57%) in RPBE. An apparent activation energy of sticking is only a rough measure of the saddle's energy from the gas. RPBE has no dispersion term, so can put a state that dispersion binds, as it does a large adsorbed molecule, far too high. The methods' agreement is therefore also counted without it."], "members": [{"member": "AlN, at an adatom and the nearest rest atom (bare Al and bare N)", "note": "Its own record lists a doubt.", "r²SCAN+rVV10": -3.49, "HSE06-D3(BJ)": -3.83, "rev-vdW-DF2": -3.05, "RPBE": -1.97, "ωB97M-V": -3.6}, {"member": "GaN, at an adatom and the nearest rest atom (bare Ga and bare N)", "note": "Its own record lists a doubt.", "r²SCAN+rVV10": -2.86, "HSE06-D3(BJ)": -3.16, "rev-vdW-DF2": -2.35, "RPBE": -1.18, "ωB97M-V": -3.08}, {"member": "InN, at an adatom and the nearest rest atom (bare In and bare N)", "r²SCAN+rVV10": -3.01, "HSE06-D3(BJ)": -3.28, "rev-vdW-DF2": -2.42, "RPBE": -1.23}], "agreement": {"margin": 0.03, "all methods but RPBE": {"on_each_member's_sign": {"agree": 3, "disagree": 0}, "on_each_pair's_order": {"agree": 3, "disagree": 0}}, "all methods": {"on_each_member's_sign": {"agree": 3, "disagree": 0}, "on_each_pair's_order": {"agree": 3, "disagree": 0}}, "HSE06-D3(BJ) against r²SCAN+rVV10": {"on_each_member's_sign": {"agree": 3, "disagree": 0}, "on_each_pair's_order": {"agree": 3, "disagree": 0}, "mean_difference": -0.303, "mean_absolute_difference_as_percent_of_the_mean_size": 9.7, "mean_absolute_difference_in_changes_between_members_as_percent_of_their_mean_size": 11.1}, "rev-vdW-DF2 against r²SCAN+rVV10": {"on_each_member's_sign": {"agree": 3, "disagree": 0}, "on_each_pair's_order": {"agree": 3, "disagree": 0}, "mean_difference": 0.513, "mean_absolute_difference_as_percent_of_the_mean_size": 16.5, "mean_absolute_difference_in_changes_between_members_as_percent_of_their_mean_size": 23.8}, "ωB97M-V against r²SCAN+rVV10": {"on_each_member's_sign": {"agree": 2, "disagree": 0}, "on_each_pair's_order": {"agree": 1, "disagree": 0}, "mean_difference": -0.165, "mean_absolute_difference_as_percent_of_the_mean_size": 5.2, "mean_absolute_difference_in_changes_between_members_as_percent_of_their_mean_size": 17.5}, "RPBE against r²SCAN+rVV10": {"on_each_member's_sign": {"agree": 3, "disagree": 0}, "on_each_pair's_order": {"agree": 3, "disagree": 0}, "mean_difference": 1.66, "mean_absolute_difference_as_percent_of_the_mean_size": 53.2, "mean_absolute_difference_in_changes_between_members_as_percent_of_their_mean_size": 41.3}}}, {"quantity": "the adsorption energy, in eV", "methods_and_checks": ["Plane-wave PAW DFT on slabs in the DFT code, with no zero-point terms. A learned potential proposed the structures, r²SCAN+rVV10 converged them, and any other method is a single point on those. This sort of step missed our check against measurements. Against 3 measured activation energies of hydrides' and HCl's sticking on Si(001) and Ge(001), with zero-point terms added and the lowest of our mechanisms for each, r²SCAN+rVV10 was off by 0.33 eV on average (98% of their mean size), and too low in each. On the same structures the error was 0.26 eV (77%) in HSE06-D3(BJ), 0.21 eV (62%) in rev-vdW-DF2, 0.19 eV (57%) in RPBE. An apparent activation energy of sticking is only a rough measure of the saddle's energy from the gas. RPBE has no dispersion term, so can put a state that dispersion binds, as it does a large adsorbed molecule, far too high. The methods' agreement is therefore also counted without it."], "members": [{"member": "AlN, at an adatom and the nearest rest atom (bare Al and bare N)", "note": "Its own record lists a doubt.", "r²SCAN+rVV10": -3.57, "HSE06-D3(BJ)": -3.89, "rev-vdW-DF2": -3.13, "RPBE": -2.07, "ωB97M-V": -3.67}, {"member": "GaN, at an adatom and the nearest rest atom (bare Ga and bare N)", "note": "Its own record lists a doubt.", "r²SCAN+rVV10": -2.87, "HSE06-D3(BJ)": -3.17, "rev-vdW-DF2": -2.37, "RPBE": -1.21, "ωB97M-V": -3.09}, {"member": "InN, at an adatom and the nearest rest atom (bare In and bare N)", "r²SCAN+rVV10": -3.03, "HSE06-D3(BJ)": -3.29, "rev-vdW-DF2": -2.44, "RPBE": -1.26}], "agreement": {"margin": 0.03, "all methods but RPBE": {"on_each_member's_sign": {"agree": 3, "disagree": 0}, "on_each_pair's_order": {"agree": 3, "disagree": 0}}, "all methods": {"on_each_member's_sign": {"agree": 3, "disagree": 0}, "on_each_pair's_order": {"agree": 3, "disagree": 0}}, "HSE06-D3(BJ) against r²SCAN+rVV10": {"on_each_member's_sign": {"agree": 3, "disagree": 0}, "on_each_pair's_order": {"agree": 3, "disagree": 0}, "mean_difference": -0.293, "mean_absolute_difference_as_percent_of_the_mean_size": 9.3, "mean_absolute_difference_in_changes_between_members_as_percent_of_their_mean_size": 8.6}, "rev-vdW-DF2 against r²SCAN+rVV10": {"on_each_member's_sign": {"agree": 3, "disagree": 0}, "on_each_pair's_order": {"agree": 3, "disagree": 0}, "mean_difference": 0.51, "mean_absolute_difference_as_percent_of_the_mean_size": 16.2, "mean_absolute_difference_in_changes_between_members_as_percent_of_their_mean_size": 21.4}, "ωB97M-V against r²SCAN+rVV10": {"on_each_member's_sign": {"agree": 2, "disagree": 0}, "on_each_pair's_order": {"agree": 1, "disagree": 0}, "mean_difference": -0.16, "mean_absolute_difference_as_percent_of_the_mean_size": 5.0, "mean_absolute_difference_in_changes_between_members_as_percent_of_their_mean_size": 17.1}, "RPBE against r²SCAN+rVV10": {"on_each_member's_sign": {"agree": 3, "disagree": 0}, "on_each_pair's_order": {"agree": 3, "disagree": 0}, "mean_difference": 1.64, "mean_absolute_difference_as_percent_of_the_mean_size": 52.1, "mean_absolute_difference_in_changes_between_members_as_percent_of_their_mean_size": 38.6}}}, {"quantity": "the reaction energy, in eV", "methods_and_checks": ["Plane-wave PAW DFT on slabs in the DFT code, with no zero-point terms. A learned potential proposed the structures, r²SCAN+rVV10 converged them, and any other method is a single point on those. This sort of step missed our check against measurements. Against 3 measured activation energies of hydrides' and HCl's sticking on Si(001) and Ge(001), with zero-point terms added and the lowest of our mechanisms for each, r²SCAN+rVV10 was off by 0.33 eV on average (98% of their mean size), and too low in each. On the same structures the error was 0.26 eV (77%) in HSE06-D3(BJ), 0.21 eV (62%) in rev-vdW-DF2, 0.19 eV (57%) in RPBE. An apparent activation energy of sticking is only a rough measure of the saddle's energy from the gas. RPBE has no dispersion term, so can put a state that dispersion binds, as it does a large adsorbed molecule, far too high. The methods' agreement is therefore also counted without it."], "members": [{"member": "AlN, at an adatom and the nearest rest atom (bare Al and bare N)", "note": "Other bonds changed too, so its value isn't this step's."}, {"member": "GaN, at an adatom and the nearest rest atom (bare Ga and bare N)", "note": "Its own record lists a doubt.", "r²SCAN+rVV10": -3.87, "HSE06-D3(BJ)": -4.2, "rev-vdW-DF2": -3.47, "RPBE": -2.51, "ωB97M-V": -4.26}, {"member": "InN, at an adatom and the nearest rest atom (bare In and bare N)", "r²SCAN+rVV10": -3.67, "HSE06-D3(BJ)": -4.04, "rev-vdW-DF2": -3.22, "RPBE": -2.33}], "agreement": {"margin": 0.03, "all methods but RPBE": {"on_each_member's_sign": {"agree": 2, "disagree": 0}, "on_each_pair's_order": {"agree": 1, "disagree": 0}}, "all methods": {"on_each_member's_sign": {"agree": 2, "disagree": 0}, "on_each_pair's_order": {"agree": 1, "disagree": 0}}, "HSE06-D3(BJ) against r²SCAN+rVV10": {"on_each_member's_sign": {"agree": 2, "disagree": 0}, "on_each_pair's_order": {"agree": 1, "disagree": 0}, "mean_difference": -0.35, "mean_absolute_difference_as_percent_of_the_mean_size": 9.3, "mean_absolute_difference_in_changes_between_members_as_percent_of_their_mean_size": 20.0}, "rev-vdW-DF2 against r²SCAN+rVV10": {"on_each_member's_sign": {"agree": 2, "disagree": 0}, "on_each_pair's_order": {"agree": 1, "disagree": 0}, "mean_difference": 0.425, "mean_absolute_difference_as_percent_of_the_mean_size": 11.3, "mean_absolute_difference_in_changes_between_members_as_percent_of_their_mean_size": 25.0}, "RPBE against r²SCAN+rVV10": {"on_each_member's_sign": {"agree": 2, "disagree": 0}, "on_each_pair's_order": {"agree": 1, "disagree": 0}, "mean_difference": 1.35, "mean_absolute_difference_as_percent_of_the_mean_size": 35.8, "mean_absolute_difference_in_changes_between_members_as_percent_of_their_mean_size": 10.0}}}]}